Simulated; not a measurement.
{"material": "amorphous Ge₁₅Te₅₀S₃₅", "nominal_atomic_percent": {"Ge": 15.0, "S": 35.0, "Te": 50.0}, "how_its_cells_were_made": "A learned potential (a NEP) cooled 6 melts of about 100 atoms (starting temperature 1200 K) at 0.7 K/ps, under 0.3 GPa, and another, PET-MAD, annealed them. VASP, in r²SCAN+rVV10 without spin, then relaxed each glass's atoms and volume at 0 K. The melts were cooled under a load, which was chosen to bring six trial glasses near their measured densities. So fast a quench leaves more disorder than a real glass has, and the composition may really crystallise or unmix.", "caution": "Some of these results are doubtful; see the notes after them.", "cell": "Number 1 of 6. One cell's values scatter about the glass's.", "atoms_in_the_cell": {"Ge": 15, "S": 35, "Te": 50}, "structure": {"method": "A learned potential's quench, last relaxed in r²SCAN+rVV10 by our DFT code.", "cubic_cell_side_angstrom": 14.787, "positions_angstrom": {"Ge": [[0.17, 12.53, 6.84], [13.52, 14.66, 4.46], [0.84, 0.21, 9.7], [10.78, 13.69, 2.46], [2.0, 14.31, 12.9], [8.96, 5.58, 9.83], [2.25, 14.1, 4.51], [4.76, 1.02, 2.8], [6.99, 0.59, 10.41], [4.05, 0.97, 10.62], [10.41, 1.68, 4.53], [10.82, 5.07, 3.7], [6.71, 3.36, 1.15], [2.36, 14.19, 1.02], [9.84, 6.02, 6.44]], "S": [[2.78, 0.86, 8.78], [9.03, 2.5, 6.08], [5.86, 2.91, 3.19], [5.7, 2.44, 10.4], [10.71, 11.57, 3.05], [2.12, 12.76, 2.71], [10.02, 13.75, 0.37], [12.32, 1.33, 5.66], [11.73, 4.91, 5.74], [10.15, 10.35, 10.49], [2.31, 12.67, 6.21], [10.58, 3.06, 2.76], [13.65, 12.53, 5.02], [0.51, 14.47, 14.57], [8.16, 1.83, 0.47], [2.91, 1.46, 1.64], [7.89, 5.23, 1.18], [8.81, 5.84, 4.44], [4.26, 0.22, 4.83], [1.28, 13.24, 11.1], [14.28, 14.28, 8.05], [14.76, 10.56, 7.73], [5.03, 3.48, 14.44], [8.82, 3.63, 10.87], [12.78, 14.72, 2.38], [8.18, 5.24, 7.75], [2.75, 1.54, 12.35], [8.56, 0.5, 11.95], [9.33, 14.68, 3.81], [5.32, 13.92, 10.89], [0.71, 0.92, 4.56], [5.94, 14.17, 1.89], [7.65, 14.76, 8.36], [11.73, 6.5, 2.28], [3.58, 13.28, 14.15]], "Te": [[5.69, 12.26, 6.92], [12.0, 8.91, 5.14], [6.75, 8.42, 5.51], [3.22, 10.37, 12.26], [10.42, 8.52, 12.05], [7.54, 7.36, 11.12], [14.26, 7.26, 5.09], [12.78, 14.77, 12.13], [7.51, 10.87, 8.31], [2.08, 5.0, 2.42], [1.14, 4.81, 11.14], [5.08, 8.88, 13.74], [3.22, 5.81, 4.82], [11.05, 5.66, 14.78], [0.55, 10.66, 14.76], [2.02, 7.43, 11.87], [13.87, 2.0, 10.43], [7.33, 11.0, 2.05], [5.21, 6.07, 10.35], [10.81, 8.21, 7.5], [6.29, 7.06, 1.71], [14.65, 8.88, 10.96], [0.43, 5.83, 8.62], [11.55, 5.98, 9.78], [0.45, 3.62, 7.05], [1.34, 8.38, 1.36], [12.54, 10.69, 9.17], [7.4, 11.26, 12.71], [4.75, 9.95, 1.5], [4.19, 10.89, 9.66], [13.52, 5.44, 13.42], [3.09, 3.51, 6.27], [12.75, 11.0, 1.63], [12.06, 1.64, 14.2], [4.74, 7.1, 7.84], [6.53, 0.22, 14.48], [2.8, 9.01, 8.23], [9.41, 11.6, 6.4], [11.08, 4.13, 11.94], [9.32, 12.89, 11.48], [14.36, 3.03, 14.55], [8.41, 8.65, 3.02], [11.2, 12.86, 7.97], [13.22, 9.41, 13.31], [9.71, 1.15, 7.96], [1.11, 9.18, 4.02], [11.62, 12.2, 14.04], [4.85, 10.19, 5.11], [3.89, 5.49, 0.34], [8.96, 9.65, 14.27]]}}, "density": {"method": "The volume that VASP's r²SCAN+rVV10 gave after the learned potential's quench.", "known_error": "It was about 4% under the measured density in 32 chalcogenide glasses and films.", "g_per_cm3": 4.41}, "thermal_conductivity": {"method": "Calculated by the harmonic theory of Allen and Feldman, in r²SCAN+rVV10 without spin, by our plane-wave PAW DFT code. That relaxed the cell's atoms again at its volume, to 0.003 eV/Å, and found its force constants by perturbation theory, at 300 eV and Γ. They were interpolated to 4×4×4 wavevectors, with the long-ranged forces of the Born charges. A mode's diffusivity sums its couplings to the others by the heat flux, and we gave that sum's delta function a Gaussian's standard deviation of 0.41 meV, which is four spacings of the lower half of the modes. The modes have Bose–Einstein statistics, and the structure is frozen at every temperature. Anharmonicity, the long free paths of sound waves, any electrons' heat and a film's interfaces are left out.", "known_error": "It usually reads low, and it failed its check on changes. For about 35 chalcogenide glasses and films at room temperature, it gave a median of about 0.75 of the measured value, and 0.6 to 1.15 for eight in ten. Most bulk selenides read about 0.7, as did Ge₂Sb₂Te₅, the best-measured film, while one laboratory's films and two Te-rich glasses mostly read high. It followed the changes among bulk Ge–Ga–Se glasses, but among like tellurides it did worse than assuming none. Other temperatures are unchecked, and many such glasses soften or crystallise below 600 K.", "at_300_k_w_per_m_k": 0.139, "along_x_y_and_z_at_300_k_w_per_m_k": [0.138, 0.113, 0.166], "by_temperature_w_per_m_k": {"100 K": 0.124, "150 K": 0.131, "200 K": 0.135, "250 K": 0.137, "300 K": 0.139, "400 K": 0.14, "500 K": 0.141, "600 K": 0.141}}, "dielectric_response": {"method": "Perturbation theory in r²SCAN+rVV10 by our DFT code, on one shifted k-point, with the ions' part from the harmonic modes at Γ. One soft mode can dominate that part in a cell.", "known_error": "These weren't checked against measurements, and defect levels in a quenched cell's gap can inflate them. In 99 chalcogenide cells the electronic constant was a median 6% above that of a method in VASP, and the static one 9%. In this cell, the program warned that the k-points may be too few for this response.", "electronic_dielectric_constant": 9.81, "static_dielectric_constant": 16.1, "mean_born_charges_e": {"Ge": 2.83, "S": -1.67, "Te": 0.32}}, "notes_on_the_results": {"caution": ["Some or all of this glass's cells have partly unmixed, into domains about as wide as a cell. So the values can depend on the cell's size, and needn't be a uniform glass's. "]}, "run_times": ["r²SCAN+rVV10 relaxation, perturbation theory with a field and Allen–Feldman sums in our DFT code (100 atoms): 943 s on 16 vCPUs (AMD EPYC)."]}